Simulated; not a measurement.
{"formula": "PdSe2", "space_group": "C2/m", "property": "electric field gradients and quadrupole couplings", "method": {"name": "r²SCAN", "program": "dft", "known_error": "In our tests on 74 crystals, 83 quadrupole couplings of various elements lay typically 10% from the measured ones, and within 25% four times in five, though small ones can be far off."}, "notes": ["The gradients are for atoms at rest. Vzz is the tensor's principal value of largest size. A site's number counts its element's sites in the structure's order."], "caution": "Some of these results are doubtful; see the notes after them.", "values": {"sites": {"Pd1": {"Vzz_1e21_V_per_m2": null}, "Pd2": {"Vzz_1e21_V_per_m2": null}, "Se1": {"Vzz_1e21_V_per_m2": -15.5, "asymmetry": 0.77, "Vzz_axis": "along b"}, "Se2": {"Vzz_1e21_V_per_m2": 31.3, "asymmetry": 0.05, "Vzz_axis": "towards a neighbouring Se"}, "Se3": {"Vzz_1e21_V_per_m2": 32.6, "asymmetry": 0.17, "Vzz_axis": "towards a neighbouring Se"}}}, "structure": {"cell": {"a": 19.896, "b": 3.784, "c": 4.93, "beta": 90.29}, "sites": [["Pd", "2a", 0, 0, 0], ["Pd", "4i", 0.3365, 0, 0.4675], ["Se", "4i", 0.1261, 0, 0.8349], ["Se", "4i", 0.2102, 0, 0.2493], ["Se", "4i", 0.4625, 0, 0.6876]], "relaxed_in": "r²SCAN", "starting_structure": "a calculated one from the Open Quantum Materials Database"}, "ground_state": {"method": "r²SCAN", "program": "dft", "energy_above_hull_meV_per_atom": 44, "magnetic_order": "none"}, "notes_on_the_results": {"notes": ["In 10²¹ V/m², Vzz comes out as −1.13 (asymmetry 0.25) at Pd1 and −1.0 (asymmetry 0.87) at Pd2. That isn't given as a value, since it's what is left of large parts that cancel, on which our codes have disagreed.", "By Löwdin's projections, Se1's p orbital along the axis of Vzz holds 1.54 electrons, and the two across it 1.36 each on average; Se2's p orbital along the axis of Vzz holds 1.18 electrons, and the two across it 1.51 each on average; Se3's p orbital along the axis of Vzz holds 1.10 electrons, and the two across it 1.54 each on average. These counts move charge from anions to cations, so they compare only between sites with like neighbours, and to about 0.03 electron. In our tests such counts followed large changes of a gradient, but not always those of about 10%.", "Where the asymmetry is near 1, Vzz's sign and axis say little.", "The remaining notes are on the crystal's structure and ground state.", "The crystal lies 44 meV per atom above another structure of this formula, a measured one (COD 1539273) in space group Pbca."]}, "run_times": {"this_property": ["r²SCAN single point with electric field gradients, 2 runs (9 atoms): 18 s (1,120 k-points) and 40 s (2,160 k-points) on 16 vCPUs (AMD EPYC).", "r²SCAN single point (9 atoms, 480 k-points): 15 s on 16 vCPUs (AMD EPYC).", "Together these used 19 vCPU-minutes."]}}